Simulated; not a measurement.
{"formula": "MgHf2O5", "space_group": "Cmcm", "property": "doping limits", "method": {"name": "r²SCAN supercells of the charged native defects, at one k-point, corrected for their size, and set against HSE06's band edges", "program": "VASP 6.6.1, with our DFT code for the band edges and the permittivity, and pydefect 0.10.1 for the correction", "known_error": "Where two crystals' limits differed by 0.75 eV or more, the one with the lower value had reached the higher measured carrier density in 26 of 26 p-type pairs, mostly against three oxides, and 36 of 47 n-type ones, and in wide gaps the limits can be too hopeful by 0.7 eV or more."}, "notes": ["The limits are from vacancies of Mg, Hf and O; interstitial Mg, Hf and O; the antisites O on Mg, O on Hf, Mg on O, Hf on O, Hf on Mg and Mg on Hf. Net charges are in brackets, with any spin. With its electrons paired, each is taken at its usual charges, or, if it has none, at growing charges of both signs, up to one that is too great for it, and beyond 4 only as far as its ions' full charges lead. Unpaired electrons are tried where one of those states has a level for them. A listed state needn't be the defect's stable one anywhere in the gap, and at a high charge may include carriers that the host traps beside it. The supercell has 80 atoms, and its images lie 10.3 Å apart. There, at one mean-value k-point, away from Γ, VASP relaxed 108 defect structures with PBEsol, and then, with r²SCAN, each defect's best at each charge that it held. A relaxation stops, often at its first step in the second functional, once it is predicted to gain under 4 meV more in the first or 8 meV in the second, and that gain is counted. One that runs out of steps may have up to 50 meV left. The size correction (after Kumagai and Oba) uses a static permittivity of 11.0 to 13.0 by axis.", "A limit is the Fermi level at which the first of these native defects costs nothing, and says nothing of whether a dopant dissolves or is shallow.", "The remaining notes are on the crystal's structure and ground state.", "The gap in r²SCAN is typically 20 to 30% too narrow, by our tests."], "values": {"host_band_gap_eV": 6.45, "p_type_limit_above_valence_band_eV": 2.19, "n_type_limit_below_conduction_band_eV": 0.74, "growth_for_these_limits": "the best for each doping"}, "structure": {"cell": {"a": 3.953, "b": 10.297, "c": 10.407}, "sites": [["Mg", "4c", 0, 0.1854, 0.25], ["Hf", "8f", 0, 0.1369, 0.5684], ["O", "4c", 0, 0.7717, 0.25], ["O", "8f", 0, 0.0491, 0.1136], ["O", "8f", 0, 0.3063, 0.0672]], "relaxed_in": "r²SCAN", "starting_structure": "a guess, made by putting other elements into another crystal's structure, and relaxing or resizing it with learned potentials"}, "ground_state": {"method": "r²SCAN", "program": "our DFT code", "energy_above_hull_meV_per_atom": 42, "magnetic_order": "none"}, "notes_on_the_results": {"notes": ["Aligned by the mean electrostatic potential, HSE06's valence-band top lies 0.73 eV below r²SCAN's, and its conduction-band bottom 0.25 eV above r²SCAN's, whose gap is 5.47 eV with the supercell's settings. These values leave out spin–orbit coupling, which hardly changes the ground state's gap. HSE06 can make a gap this wide too narrow, and both limits too hopeful. In our tests the limits were up to 0.7 eV too hopeful in main-group oxides and nitrides, and the gaps fell shortest in salts, while those of titanates and a tantalate were about right. The chemical potentials are bounded by the crystal's competing phases, calculated in our DFT code with r²SCAN at 0 K, and by O₂ at 1000 K and 1 bar, with free energies from CODATA and the NIST-JANAF tables. Any lower form of its own formula is ignored. These energies put the crystal 42 meV per atom above its competing phases of other formulas, so it is taken as level with them, which narrows the chemical potentials' range or fixes them.", "p-type limit: 2.19 eV, counted from the valence-band top into the gap. With the Fermi level there, Hf on Mg (2+) costs nothing. This is with chemical potentials, counted from the elements at 0 K, of −4.85 eV for Mg, −9.21 eV for Hf and −1.10 eV for O, in equilibrium with O₂ gas at 1000 K and 1 bar, solid HfO₂ from the Materials Project and solid MgO from the Materials Project.", "In that growth, with the Fermi level at the valence-band top, the formation energies, in the order in which the donors would pin it, are −4.38 eV for Hf on Mg (2+), −3.55 eV for interstitial Mg (2+), −5.63 eV for interstitial Hf (4+), −2.03 eV for the O vacancy (2+), −4.01 eV for Mg on O (4+), −5.48 eV for Hf on O (6+), −3.11 eV for Hf on O (5+, spin 1/2), −1.23 eV for Mg on O (3+, spin 1/2), −0.99 eV for interstitial Hf (3+, spin 1/2), 0.27 eV for Hf on O (4+), 2.23 eV for Mg on O (2+), 1.18 eV for Hf on Mg (+, spin 1/2), 4.30 eV for Hf on O (3+, spin 1/2), 1.54 eV for the O vacancy (+, spin 1/2), 3.66 eV for O on Mg (2+), 1.85 eV for interstitial Mg (+, spin 1/2), 3.78 eV for O on Mg (+, spin 1/2), 8.70 eV for Hf on O (2+), 7.13 eV for Mg on O (+, spin 1/2), 7.59 eV for O on Hf (+, spin 1/2) and 13.43 eV for Hf on O (+, spin 1/2). For a lower form of Hf on O (6+) there is only a rough estimate from PBEsol, by which it would pin the Fermi level later. Hf on Mg (2+) has 6 O at 2.01 to 2.19 Å, where Mg had 6 O at 2.00 to 2.27 Å.", "n-type limit: 0.74 eV, counted from the conduction-band bottom into the gap. With the Fermi level there, Mg on Hf (2−) costs nothing. This is with chemical potentials, counted from the elements at 0 K, of −0.27 eV for Mg, −0.06 eV for Hf and −5.67 eV for O, in equilibrium with solid HfO₂ from the Materials Project, solid MgO from the Materials Project and solid Hf₆O (structure by analogy). The limit depends on how stable solid Hf₆O really is, for which only a predicted structure was used.", "In that growth, with the Fermi level at the conduction-band bottom, the formation energies, in the order in which the acceptors would pin it, are −1.47 eV for Mg on Hf (2−), −0.64 eV for the Mg vacancy (2−), 0.23 eV for O on Mg (4−), 0.12 eV for interstitial O (2−), 0.53 eV for the Hf vacancy (4−), 1.13 eV for Mg on O (5−, spin 1/2), 0.94 eV for Mg on O (4−), 1.13 eV for Mg on O (3−, spin 1/2), 1.92 eV for Hf on O (4−), 1.18 eV for Mg on O (2−), 2.30 eV for Hf on O (3−, spin 1/2), 3.39 eV for O on Mg (3−, spin 1/2), 3.52 eV for the Hf vacancy (3−, spin 1/2), 2.96 eV for Hf on O (2−), 6.12 eV for O on Hf (4−), 2.16 eV for Mg on O (−, spin 1/2), 8.98 eV for O on Hf (3−, spin 1/2), 3.11 eV for Mg on Hf (−, spin 1/2), 6.97 eV for O on Mg (2−), 3.71 eV for interstitial O (−, spin 1/2), 3.84 eV for Hf on O (−, spin 1/2), 4.16 eV for the Mg vacancy (−, spin 1/2), 13.18 eV for O on Hf (2−), 10.37 eV for O on Mg (−, spin 1/2) and 17.09 eV for O on Hf (−, spin 1/2). Where a defect costs more at a greater charge, by these energies it never takes that charge with the Fermi level in the gap. For O on Hf (6−) there is only a rough estimate from PBEsol, by which it would pin the Fermi level later. Mg on Hf (2−) has 6 O at 2.00 to 2.40 Å, where Hf had 6 O at 1.97 to 2.24 Å.", "O on Mg (4+), O on Mg (3+) and O on Hf (2+) are left out, since each doesn't hold that charge here, and takes electrons from the valence band or from distant atoms. Hf on O (5−) is left out, since it doesn't hold that charge here, and gives electrons to the conduction band or to distant atoms. Whether a defect holds a charge was tested only in PBEsol or r²SCAN, so a state that is left out might be held with the Fermi level between r²SCAN's band edge and HSE06's."]}, "run_times": {"this_property": ["Our DFT code, r²SCAN single point (16 atoms, 48 k-points): 11 s on 4 vCPUs (AMD EPYC).", "Our DFT code, HSE06 single point with band energies (16 atoms, 24 k-points, bands at 2 k-points): 48 s on 16 vCPUs (AMD EPYC).", "Our DFT code, r²SCAN single point with band energies (16 atoms, 96 k-points, bands at 4 k-points): 11 s on 4 vCPUs (AMD EPYC).", "Our DFT code, r²SCAN DFPT Γ-point phonons, permittivity and Born charges with their ground state (16 atoms, 48 k-points, further k-points of its own for the field's response): 34 s on 16 vCPUs (AMD EPYC).", "pydefect, finite-size charge corrections, 157 runs: 2 to 4 s each on 4 vCPUs, summing to 7.1 min.", "Its runs, timed or not, include those on the perfect crystal, and any on an element, but not those behind its hull of competing phases."]}}